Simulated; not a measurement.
{"film": "amorphous In–Zn oxide (In:Zn = 1:3)", "defect": "one added H", "method": "Plane-wave PAW DFT in VASP 6.6.1, with the potentials In_d, Ga_d_GW, Zn, O and H, at 450 eV, in a periodic amorphous cell of about 72 metal atoms, made self-consistent at the one k-point (¼, ¼, ¼). Each run begins with a rough one in PBEsol, which in a charged cell gives a BRMIX warning, as it starts from neutral atoms. Every run is a single point at a structure that r²SCAN relaxed in our DFT code, in a cell that a learned potential had quenched. A defect's structure is a minimum from a search about one site. It needn't be the lowest there, nor its charge the stable one. The cell has one defect for about 100 O, and a uniform background cancels any charge. Its O are matched to the perfect film's by the least movement, which also names any vacant site, and a distance from the defect is from the nearest of that site and its H. The O K edge is the absorption of X-rays by one O's 1s electron, in the dipole approximation, as the mean of three polarisations. The cell is made self-consistent, without spin, with a whole 1s electron or half of one taken from that O and from the cell, in the meta-GGA r²SCAN or LAK. With that density held, the empty levels are found at four special k-points. A line's energy is its level, plus the cost in total energy of the whole hole in the same functional, plus one constant for each method, which puts crystalline ZnO's highest peak at 537.6 eV, the median of seven published spectra, which span 1.1 eV. Lines are Gaussians, 1 eV wide at half height, and there are no vibrations or excitations of a second electron. Everything is for 528 to 548 eV. The edge is where the cross-section first reaches 0.25 Mb, the mean energy is weighted by it, and a peak is a maximum that stands out by 3% of the highest. An initial-state shift is the depth of r²SCAN's 1s level with no hole, less the mean in the perfect cell. For that, the levels of the half of the atoms that lie furthest from the defect are aligned with the perfect cell's. The O is the hydroxyl's, or at a vacancy the one within 4 Å whose level the vacancy changes most, up or down. It's compared with the O at the same site of the perfect film. A film's spectrum would be the mean over all its O. The initial-state shifts aren't corrected for the charged defect's periodic images or background. In, Ga and Zn count as bonded to O within 2.65, 2.35 and 2.5 Å, and to H within 2.45, 2.2 and 2.25, and H to O within 1.3.", "film's_making": "The film is modelled by 7 cubic, periodic and stoichiometric cells of 153 atoms, with no surface and no hydrogen of their own. A learned potential cooled each from a melt, at 30 K/ps from 1,900 to 700 K, at no pressure. Most compositions were cooled more slowly, but those like this one then tend to crystallise. 3 more of this film's cells were dropped for beginning to crystallise. r²SCAN relaxed the cells to zero pressure, though a cube keeps a shear stress of about 1 GPa, and aged them: it put a vacancy (neutral, and +2) or a proton at each O, or a hydride beside each metal atom, relaxed, undid that and relaxed again, and kept any form that was over 0.04 eV lower with no O–O or metal–metal bond. A wider search can still find lower ones. A sputtered or ALD film isn't made so, and its structure may differ.", "known_errors": "At three sites in r²SCAN with a whole hole, a 3×3×3 mesh in place of the four k-points changed the cross-section by 1% on average, and moved the edge and peaks by at most 0.1 eV, though a faint peak can come or go. No larger cell was tried, and no second code has repeated a spectrum.", "lab_check": "Six measured peaks of crystalline β-Ga₂O₃, In₂O₃ and Mg(OH)₂ were compared with our nearest ones. On the scale that we had fixed beforehand, from the highest peaks of ZnO and MgO, r²SCAN's with a whole hole were 1.0 eV off on average, or 30% of the peaks' spacing, which misses our bar of 15%. That matched different peaks of MgO, so after seeing the spectra we set the scale here on ZnO alone. On it the miss is 0.5 eV (15%) with a whole hole in either functional, which is no fresh test. Half a hole does as well on the oxides, but gives no separate first peak in the hydroxide. The heights weren't checked, and we found no measured spectrum of a film like these or of a defect.", "series": "O K edges: added H atoms in amorphous In–Zn oxide (In:Zn = 1:3)", "cell": {"name": "cell 7, site 129", "atoms_with_no_defect": "In18 Zn54 O81", "side_Å": 12.42, "film's_density_g/cm³": 6.03}, "charge": "+1", "hydrogen_is": "a hydroxyl", "atoms_within_4_Å_of_the_defect_or_described_below,_by_their_numbers_in_this_cell,_xyz_in_Å": "H 153: 0.00 0.00 0.00; O 142: 0.17 -0.32 -0.90; O 129: 0.65 0.89 1.70; Zn 32: -0.81 -0.51 1.95; Zn 59: 1.36 1.22 -1.39; O 145: -0.22 -2.23 1.10; Zn 23: 0.73 -2.25 -0.81; Zn 31: -1.39 -0.86 -2.09; Zn 36: 2.36 -0.11 1.40; O 126: 0.41 2.80 -0.69; O 116: -2.54 0.19 1.43; O 95: 2.90 0.67 -0.38; Zn 28: -1.29 2.58 -1.55; O 137: -1.69 0.97 -2.63; In 8: 0.48 3.02 1.41; O 133: -2.70 -2.03 -1.15; Zn 47: -1.71 -3.24 0.04; O 76: -0.22 -2.05 -3.05; O 104: 2.64 -2.37 -1.06; Zn 44: -3.63 -0.96 0.15; O 91: -1.73 3.04 1.68; O 79: 2.47 -1.75 2.45; Zn 57: 0.47 1.23 3.71; O 120: -0.42 -0.63 3.86; O 84: 1.69 1.58 -3.19", "O": "atom 142", "is": "a hydroxyl's O", "neighbours_(and_how_many_O_each_metal_has)": "Zn at 2.01 Å (4 O), Zn at 2.01 Å (5 O), Zn at 2.04 Å (4 O); H at 0.971 Å", "from_the_defect_Å": 0.97, "in_the_perfect_film": "Zn at 1.94 Å (4 O), Zn at 1.95 Å (5 O), Zn at 1.96 Å (4 O), Zn at 2.04 Å (4 O)", "moved_from_there_Å": 0.26, "initial-state_shift_in_r²SCAN_eV": 0.9, "of_which_the_change_from_the_perfect_film_eV": 1.27, "absorption_in_the_perfect_film": {"cross-section_in_Mb_at_every_0.5_eV_from_528_eV": {"r²SCAN, whole hole": "0.00 0.00 0.00 0.00 0.01 0.03 0.07 0.14 0.24 0.33 0.46 0.64 0.84 0.91 0.83 0.80 0.78 0.81 0.85 0.85 0.91 0.92 0.82 0.65 0.53 0.53 0.60 0.60 0.51 0.41 0.38 0.40 0.42 0.40 0.40 0.38 0.35 0.34 0.36 0.39 0.39", "r²SCAN, half a hole": "0.00 0.00 0.00 0.01 0.03 0.07 0.12 0.20 0.26 0.34 0.45 0.62 0.79 0.81 0.77 0.78 0.86 0.96 0.94 0.96 1.04 1.09 1.01 0.80 0.68 0.73 0.81 0.78 0.63 0.53 0.52 0.52 0.50 0.50 0.48 0.44 0.41 0.42 0.46 0.47 0.43", "LAK, whole hole": "0.00 0.00 0.00 0.00 0.01 0.03 0.08 0.16 0.25 0.35 0.49 0.67 0.85 0.87 0.80 0.77 0.76 0.79 0.81 0.82 0.87 0.87 0.75 0.60 0.50 0.51 0.57 0.57 0.49 0.40 0.37 0.39 0.40 0.39 0.38 0.37 0.34 0.33 0.36 0.39 0.37"}, "peaks_in_eV_(and_Mb)": {"r²SCAN, whole hole": "534.4 (0.91), 538.3 (0.93), 541.3 (0.61), 543.9 (0.42)", "r²SCAN, half a hole": "534.3 (0.82), 538.5 (1.09), 541.1 (0.82), 547.3 (0.47)", "LAK, whole hole": "534.2 (0.89), 538.2 (0.89), 541.2 (0.58), 543.9 (0.40)"}, "edge_eV": {"r²SCAN, whole hole": 532.06, "r²SCAN, half a hole": 531.9, "LAK, whole hole": 531.99}, "mean_energy_eV": {"r²SCAN, whole hole": 538.88, "r²SCAN, half a hole": 539.17, "LAK, whole hole": 538.82}}, "absorption_with_the_defect": {"cross-section_in_Mb_at_every_0.5_eV_from_528_eV": {"r²SCAN, whole hole": "0.00 0.00 0.00 0.00 0.00 0.00 0.00 0.00 0.01 0.03 0.09 0.18 0.34 0.59 0.90 1.14 1.22 1.06 0.97 0.96 0.94 0.91 0.85 0.83 0.84 0.85 0.80 0.63 0.50 0.49 0.47 0.47 0.45 0.43 0.47 0.52 0.49 0.44 0.40 0.36 0.36", "r²SCAN, half a hole": "0.00 0.00 0.00 0.00 0.00 0.00 0.00 0.01 0.02 0.05 0.10 0.17 0.25 0.38 0.55 0.77 0.94 0.94 0.91 0.97 1.08 1.09 1.02 0.96 1.01 1.14 1.06 0.81 0.71 0.68 0.64 0.60 0.54 0.55 0.61 0.63 0.59 0.54 0.48 0.45 0.47", "LAK, whole hole": "0.00 0.00 0.00 0.00 0.00 0.00 0.00 0.00 0.01 0.03 0.09 0.18 0.35 0.60 0.90 1.13 1.21 1.07 0.97 0.94 0.92 0.89 0.82 0.80 0.82 0.81 0.77 0.63 0.49 0.46 0.46 0.45 0.45 0.43 0.44 0.49 0.48 0.44 0.40 0.36 0.34"}, "peaks_in_eV_(and_Mb)": {"r²SCAN, whole hole": "535.9 (1.22), 545.5 (0.52)", "r²SCAN, half a hole": "536.2 (0.96), 538.3 (1.11), 540.6 (1.14), 545.3 (0.63)", "LAK, whole hole": "535.9 (1.21), 545.6 (0.50)"}, "edge_eV": {"r²SCAN, whole hole": 533.74, "r²SCAN, half a hole": 533.98, "LAK, whole hole": 533.73}, "mean_energy_eV": {"r²SCAN, whole hole": 539.68, "r²SCAN, half a hole": 540.33, "LAK, whole hole": 539.65}}, "change_from_the_perfect_film_eV": {"edge": {"r²SCAN, whole hole": 1.68, "r²SCAN, half a hole": 2.08, "LAK, whole hole": 1.74}, "mean energy": {"r²SCAN, whole hole": 0.8, "r²SCAN, half a hole": 1.16, "LAK, whole hole": 0.82}}, "run_times": ["r²SCAN ground state, with core levels and field gradients, in VASP, 2 runs (153 to 154 atoms): 349 to 355 s each on 16 vCPUs (Intel Xeon).", "r²SCAN single point with a core hole, and its absorption at that density, in VASP, 2 runs (153 to 154 atoms): 1,666 to 1,782 s each on 16 vCPUs (AMD EPYC, Intel Xeon).", "r²SCAN single point with half a core hole, and its absorption at that density, in VASP, 2 runs (153 to 154 atoms): 1,107 to 1,339 s each on 16 vCPUs (AMD EPYC, Intel Xeon).", "LAK single point with a core hole, and its absorption at that density, in VASP, 2 runs (153 to 154 atoms): 1,493 to 1,625 s each on 16 vCPUs (AMD EPYC, Intel Xeon).", "LAK ground state, with core levels and field gradients, in VASP, 2 runs (153 to 154 atoms): 480 to 659 s each on 16 vCPUs (AMD EPYC, Intel Xeon)."]}